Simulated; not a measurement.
{"formula": "V2Cr2Mn", "space_group": "Cmcm", "property": "Bader charges", "method": {"name": "r²SCAN, with Bader's analysis of the density", "program": "our DFT code", "known_error": "In our tests on over 100 crystals, our DFT code's and VASP's mean charges of an element differed by 0.01 e in the median, and by about 0.3 e at most, in perchlorates, where our DFT code's match a calculation with all the electrons."}, "notes": ["Sites are numbered by element in the order of the structure's list, and are given only where an element's atoms differ by 0.05 e or more.", "A Bader charge is not an oxidation state: in a salt it's usually smaller, and in an alloy it also counts how the atoms share the space.", "Our own script averages the atoms' charges, and gives any maximum of the density on a bond between two like atoms of a non-metal or metalloid to those atoms.", "Electrons between the atoms, as in an electride, count as an atom's unless the density has a maximum there.", "The remaining notes are on the crystal's structure and ground state.", "r²SCAN puts the magnetic metals Cr, Fe and Co too low in energy beside many of their compounds, so one that has been made can seem unstable, most of all where that element is among its competing phases.", "r²SCAN can give a metal moments that are too large, or that the real one lacks, and can choose the wrong order.", "r²SCAN's large moments on V made several metals' volumes over 5% too large in our tests."], "structure": {"cell": {"a": 2.963, "b": 20.966, "c": 4.162}, "sites": [["V", "4c", 0, 0.0482, 0.25], ["V", "4c", 0, 0.851, 0.25], ["Cr", "4c", 0, 0.2507, 0.25], ["Cr", "4c", 0, 0.4493, 0.25], ["Mn", "4c", 0, 0.6502, 0.25]], "relaxed_in": "r²SCAN", "starting_structure": "a calculated one from the Alexandria database"}, "values": {"mean_charges_e": {"V": 0.51, "Cr": -0.22, "Mn": -0.58}, "charges_of_unlike_sites_e": {"Cr1": -0.05, "Cr2": -0.39}, "mean_basin_volumes_Å3": {"V": 11.5, "Cr": 13.5, "Mn": 14.6}}, "ground_state": {"method": "r²SCAN", "program": "our DFT code", "energy_above_hull_meV_per_atom": 24, "magnetic_order": "antiferromagnetic"}, "run_times": {"this_property": ["Our DFT code, r²SCAN single point with Bader charges (20 atoms, 400 k-points, spin-polarised): 86 s on 16 vCPUs (AMD EPYC)."]}}